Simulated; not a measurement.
{"series": "Ions by the loss of Cp from CuCpL (L neutral), in the gas", "what_changes": "the ligand L", "about": "These values are gathered from the members' own records, and the series may have further members that aren't given here. A pair of members is compared in the methods that have both. The methods disagree on it if two put it in opposite orders, each by more than any stated margin, and it's otherwise too close to tell if one is within that margin. Signs are counted likewise. A percentage is null where the mean size is within the margin. Agreement between methods doesn't show that they're right.", "quantities": [{"quantity": "the threshold at 0 K of dissociative attachment, with the electron on what is lost, in eV"}, {"quantity": "the threshold at 0 K of dissociative ionisation, in eV", "methods_and_checks": ["A threshold is the least energy that an electron has to bring for the parts at rest, with no barrier or resonance calculated, and a negative one means that the step gives out energy. Single points in PySCF, in a triple-zeta basis with diffuse functions (quadruple zeta for CCSD(T)), on ωB97X-D3(BJ) structures, with a shared spin–orbit shift and, unless the value is vertical, zero-point energy. A member may never have been made. Each ion has the lowest form that any start reached. Other isomers weren't searched for, and may lie lower. The check that follows covers only the members that are marked as within it. On 16 measured thresholds of dissociative ionisation (of halomethanes, three hydrides and three carbonyls), ωB97M-V is off by a mean of 0.25 eV (2.1%), which passes the limit of 3% that was set beforehand, as do its trends."], "members": [{"member": "e⁻ + CuCp(C2H4) → Cu(C2H4)⁺ + Cp + 2 e⁻ (L = C2H4, ethylene)", "note": "ωB97M-V is 0.54 eV from CCSD(T) for this value, so the main value is unsure. CCSD(T) is unsure, since its triples move it by 0.61 eV for this value.", "ωB97M-V": 9.59, "PBE0-D3(BJ)": 9.67, "r²SCAN-D4": 10.08, "B2GP-PLYP-D3(BJ)": 9.9, "CCSD(T)": 10.13}, {"member": "e⁻ + CuCp(C2Me2) → Cu(C2Me2)⁺ + Cp + 2 e⁻ (L = C2Me2, 2-butyne)", "ωB97M-V": 9.13, "PBE0-D3(BJ)": 9.16, "r²SCAN-D4": 9.51, "B2GP-PLYP-D3(BJ)": 9.42}, {"member": "e⁻ + CuCp(CO) → Cu(CO)⁺ + Cp + 2 e⁻ (L = CO, carbonyl)", "note": "ωB97M-V is 0.52 eV from CCSD(T) for this value, so the main value is unsure. CCSD(T) is unsure, since its triples move it by 0.72 eV for this value.", "ωB97M-V": 10.25, "PBE0-D3(BJ)": 10.43, "r²SCAN-D4": 10.96, "B2GP-PLYP-D3(BJ)": 10.67, "CCSD(T)": 10.77}, {"member": "e⁻ + CuCp(N2) → Cu(N2)⁺ (rearranged) + Cp + 2 e⁻ (L = N2, dinitrogen)", "note": "Cu(N2)⁺ has 1 new Cu–N contact at a bonding distance (1.96 Å). So this value isn't comparable with an intact ion's. ωB97M-V is 0.49 eV from CCSD(T) for this value, so the main value is unsure. CCSD(T) is unsure, since its triples move it by 0.68 eV for this value.", "ωB97M-V": 10.0, "PBE0-D3(BJ)": 10.19, "r²SCAN-D4": 10.74, "B2GP-PLYP-D3(BJ)": 10.33, "CCSD(T)": 10.49}, {"member": "e⁻ + CuCp(CNMe) → Cu(CNMe)⁺ + Cp + 2 e⁻ (L = CNMe, methyl isocyanide)", "ωB97M-V": 9.07, "PBE0-D3(BJ)": 9.17, "r²SCAN-D4": 9.61, "B2GP-PLYP-D3(BJ)": 9.38}, {"member": "e⁻ + CuCp(PF3) → Cu(PF3)⁺ + Cp + 2 e⁻ (L = PF3, trifluorophosphine)", "ωB97M-V": 10.2, "PBE0-D3(BJ)": 10.25, "r²SCAN-D4": 10.66, "B2GP-PLYP-D3(BJ)": 10.55}, {"member": "e⁻ + CuCp(PH3) → Cu(PH3)⁺ + Cp + 2 e⁻ (L = PH3, phosphine)", "note": "ωB97M-V is 0.50 eV from CCSD(T) for this value, so the main value is unsure.", "ωB97M-V": 9.34, "PBE0-D3(BJ)": 9.36, "r²SCAN-D4": 9.74, "B2GP-PLYP-D3(BJ)": 9.61, "CCSD(T)": 9.84}, {"member": "e⁻ + CuCp(PMe3) → Cu(PMe3)⁺ + Cp + 2 e⁻ (L = PMe3, trimethylphosphine)", "ωB97M-V": 8.74, "PBE0-D3(BJ)": 8.68, "r²SCAN-D4": 8.99, "B2GP-PLYP-D3(BJ)": 8.98}, {"member": "e⁻ + CuCp(NH3) → Cu(NH3)⁺ + Cp + 2 e⁻ (L = NH3, ammine)", "note": "ωB97M-V is 0.41 eV from CCSD(T) for this value, so the main value is unsure.", "ωB97M-V": 8.95, "PBE0-D3(BJ)": 8.95, "r²SCAN-D4": 9.24, "B2GP-PLYP-D3(BJ)": 9.11, "CCSD(T)": 9.36}, {"member": "e⁻ + CuCp(NMe3) → Cu(NMe3)⁺ + Cp + 2 e⁻ (L = NMe3, trimethylamine)", "ωB97M-V": 8.78, "PBE0-D3(BJ)": 8.73, "r²SCAN-D4": 8.98, "B2GP-PLYP-D3(BJ)": 8.9}, {"member": "e⁻ + CuCp(py) → Cu(py)⁺ + Cp + 2 e⁻ (L = py, pyridine)", "ωB97M-V": 8.64, "PBE0-D3(BJ)": 8.66, "r²SCAN-D4": 9.02, "B2GP-PLYP-D3(BJ)": 8.82}, {"member": "e⁻ + CuCp(NCMe) → Cu(NCMe)⁺ + Cp + 2 e⁻ (L = NCMe, acetonitrile)", "ωB97M-V": 8.81, "PBE0-D3(BJ)": 8.9, "r²SCAN-D4": 9.31, "B2GP-PLYP-D3(BJ)": 9.07}, {"member": "e⁻ + CuCp(OH2) → Cu(OH2)⁺ + Cp + 2 e⁻ (L = OH2, aqua)", "note": "ωB97M-V is 0.37 eV from CCSD(T) for this value, so the main value is unsure.", "ωB97M-V": 9.15, "PBE0-D3(BJ)": 9.18, "r²SCAN-D4": 9.51, "B2GP-PLYP-D3(BJ)": 9.28, "CCSD(T)": 9.52}, {"member": "e⁻ + CuCp(SMe2) → Cu(SMe2)⁺ + Cp + 2 e⁻ (L = SMe2, dimethyl sulfide)", "ωB97M-V": 8.96, "PBE0-D3(BJ)": 8.94, "r²SCAN-D4": 9.24, "B2GP-PLYP-D3(BJ)": 9.16}], "agreement": {"margin": 0.05, "all methods": {"on_each_member's_sign": {"agree": 14, "disagree": 0}, "on_each_pair's_order": {"agree": 79, "disagree": 5, "too_close_to_tell": 7}}, "PBE0-D3(BJ) against ωB97M-V": {"on_each_member's_sign": {"agree": 14, "disagree": 0}, "on_each_pair's_order": {"agree": 81, "disagree": 0, "too_close_to_tell": 10}, "mean_difference": 0.0471, "mean_absolute_difference_as_percent_of_the_mean_size": 0.7, "mean_absolute_difference_in_changes_between_members_as_percent_of_their_mean_size": 14.1}, "r²SCAN-D4 against ωB97M-V": {"on_each_member's_sign": {"agree": 14, "disagree": 0}, "on_each_pair's_order": {"agree": 79, "disagree": 5, "too_close_to_tell": 7}, "mean_difference": 0.427, "mean_absolute_difference_as_percent_of_the_mean_size": 4.6, "mean_absolute_difference_in_changes_between_members_as_percent_of_their_mean_size": 30.0}, "B2GP-PLYP-D3(BJ) against ωB97M-V": {"on_each_member's_sign": {"agree": 14, "disagree": 0}, "on_each_pair's_order": {"agree": 83, "disagree": 1, "too_close_to_tell": 7}, "mean_difference": 0.255, "mean_absolute_difference_as_percent_of_the_mean_size": 2.8, "mean_absolute_difference_in_changes_between_members_as_percent_of_their_mean_size": 16.9}, "CCSD(T) against ωB97M-V": {"on_each_member's_sign": {"agree": 6, "disagree": 0}, "on_each_pair's_order": {"agree": 15, "disagree": 0}, "mean_difference": 0.472, "mean_absolute_difference_as_percent_of_the_mean_size": 4.9, "mean_absolute_difference_in_changes_between_members_as_percent_of_their_mean_size": 12.8}}}, {"quantity": "the threshold at 0 K of dissociative attachment, with the electron on what remains, in eV"}]}